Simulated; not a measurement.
{"formula": "Mg2MnTaO6", "space_group": "P1", "property": "dielectric response", "method": {"name": "r²SCAN+U (U = 1.7 eV on Mn) finite displacements for the vibrations and the Born charges, by forces and Berry phases, and HSE06 perturbation theory for the electronic permittivity, at 0 K, in its magnetic order", "program": "dft", "known_error": "In our tests of this method on magnetic insulators in which HSE06 gave a value, most of them with a U, the electronic permittivity was typically 5% from the measured one (12 crystals, whose mean errors reached 10%), and the static one typically 7% (15, many measured at room temperature, whose mean errors reached 21%)."}, "notes": ["Perturbation theory here doesn't take r²SCAN with spin, so the electronic permittivity is HSE06's, on the same structure.", "The indices and the reflectance, at normal incidence, hold well below the gap and above the vibrations, and the polarisability is by Clausius and Mossotti's relation. A single permittivity is a mean over directions, and the single index and the reflectance follow from the mean electronic permittivity. The principal indices are listed lowest first, and the birefringence is their spread.", "Tensors have x along a and y in the plane of a and b, and a Born tensor is that of the atom at its site's listed position, with a row for each direction of the field. An element's sites are numbered in the structure's order.", "The listed frequencies are harmonic, at Γ and transverse, with each degenerate set given once. Stability away from Γ wasn't calculated.", "The static permittivity is for a cell that keeps its shape, so it leaves out any part from a piezoelectric strain.", "The values leave out spin–orbit coupling.", "The remaining notes are on the crystal's structure and ground state.", "In our tests on oxides, the gap in r²SCAN with a U missed measured ones by 0.5 eV on average, and was about as often too wide as too narrow.", "r²SCAN+U can choose the wrong magnetic order, or give one to a crystal that really has none."], "caution": "Some of these results are doubtful; see the notes after them.", "values": {"static_permittivity": 18.4, "electronic_permittivity": 4.29, "ionic_permittivity": 14.1, "refractive_index": 2.07, "principal_refractive_indices": [1.983, 2.113, 2.115], "birefringence": 0.132, "reflectance_below_the_gap": 0.122, "electronic_polarisability_Å3_per_formula_unit": 13.3, "static_permittivity_tensor": [[18.5, -0.9, 1.5], [-0.9, 16.1, 0.1], [1.5, 0.1, 20.5]], "electronic_permittivity_tensor": [[4.4, 0.15, -0.1], [0.15, 4.13, 0.21], [-0.1, 0.21, 4.33]], "born_charges_e": [{"site": "Mg1", "mean": 2.12, "tensor": [[2.13, -0.25, -0.05], [0.27, 2.06, -0.23], [0, 0.01, 2.18]]}, {"site": "Mg2", "mean": 2.07, "tensor": [[2.1, 0.26, 0.03], [-0.12, 2.29, 0.15], [-0.09, -0.07, 1.82]]}, {"site": "Mn", "mean": 3.66, "tensor": [[3.8, 0.87, -0.14], [-0.38, 3.32, 0.38], [-0.22, 0.36, 3.87]]}, {"site": "Ta", "mean": 6.69, "tensor": [[6.9, -1.09, -0.14], [1.06, 6.47, 0.42], [0.15, 0.36, 6.71]]}, {"site": "O1", "mean": -2.46, "tensor": [[-2.65, 0.91, 0.92], [0.79, -2.27, -0.77], [1.07, -1.02, -2.47]]}, {"site": "O2", "mean": -2.34, "tensor": [[-2.72, -0.38, -1.16], [-0.48, -1.88, -0.64], [-0.98, -0.58, -2.42]]}, {"site": "O3", "mean": -2.49, "tensor": [[-3.08, -0.43, -1.25], [-0.66, -1.85, -0.51], [-1.58, -0.44, -2.54]]}, {"site": "O4", "mean": -2.44, "tensor": [[-2.65, 0.72, 1.23], [0.53, -2.12, -0.64], [1.08, -0.53, -2.53]]}, {"site": "O5", "mean": -2.38, "tensor": [[-1.88, -0.43, 0.41], [-0.55, -3.16, 0.79], [0.5, 1.02, -2.1]]}, {"site": "O6", "mean": -2.44, "tensor": [[-1.96, -0.19, 0.15], [-0.45, -2.85, 1.06], [0.07, 0.9, -2.51]]}], "infrared_active_frequencies_cm-1": [162, 197, 219, 229, 244, 254, 275, 293, 302, 320, 338, 363, 371, 384, 405, 420, 439, 452, 467, 490, 516, 537, 561, 575, 610, 632, 787], "permittivity_that_each_adds": [1.03, 1.21, 1.43, 0.34, 2.21, 0.88, 0.38, 0.7, 0.48, 0.07, 0.32, 0.39, 0.29, 0.04, 0.34, 0.09, 0.77, 0.35, 0.98, 0.45, 0.3, 0.14, 0.25, 0.22, 0.26, 0.16, 0.01], "other_optical_frequencies_cm-1": [], "highest_polar_longitudinal_frequency_cm-1": 806}, "structure": {"cell": {"a": 5.047, "b": 5.168, "c": 5.405, "alpha": 62.71, "beta": 89.7, "gamma": 61.67}, "sites": [["Mg", "1a", 0, 0, 0], ["Mg", "1a", 0.4957, 0.9979, 0.507], ["Mn", "1a", 0.2809, 0.429, 0.8741], ["Ta", "1a", 0.7842, 0.4231, 0.3769], ["O", "1a", 0.073, 0.2521, 0.1678], ["O", "1a", 0.1808, 0.2471, 0.6768], ["O", "1a", 0.4099, 0.5234, 0.1594], ["O", "1a", 0.5608, 0.526, 0.669], ["O", "1a", 0.7065, 0.8772, 0.2028], ["O", "1a", 0.8854, 0.9477, 0.6644]], "relaxed_in": "r²SCAN+U (U = 1.7 eV on Mn)", "starting_structure": "a calculated one from the Alexandria database"}, "ground_state": {"method": "r²SCAN+U", "program": "dft", "energy_above_hull_meV_per_atom": 44, "magnetic_order": "ferromagnetic", "kind_of_order_is_decided_in_this_method": false}, "notes_on_the_results": {"notes": ["Of the 14.1 that the ions add to the mean permittivity, 2.21 comes from the vibration at 244 cm⁻¹ (kinetic energy 46% O, 28% Mn, 16% Ta and 10% Mg), 1.43 from that at 219 cm⁻¹ (56% O, 17% Ta, 14% Mg and 12% Mn) and 1.21 from that at 197 cm⁻¹ (42% Mn, 32% Ta, 13% O and 12% Mg). The lowest vibration that adds 0.1 or more is at 162 cm⁻¹ (39% Mg, 27% O, 22% Ta and 12% Mn), and adds 1.03. The polar vibrations' mean frequency, weighted by what each adds and taken over inverse squares, is 263 cm⁻¹.", "The lowest optical vibration's kinetic energy is 39% Mg, 27% O, 22% Ta and 12% Mn, and the highest one's 100% O.", "Where the gap without exact exchange is narrow or closed, as it is here, HSE06's electronic permittivity can be far off.", "For comparison, the crystal was relaxed again and calculated wholly in PBEsol, with a U of 3.9 eV on Mn. Its volume there is 0.2% larger. Its gap on the k-mesh is then 1.04 eV. That gives a mean electronic permittivity of 5.30 and a static one of 19.6, with the lowest vibration at 153 cm⁻¹. That relaxation, and any run in PBEsol with phonons or Berry phases, count in this record's times, but not in its values.", "The remaining notes are on the crystal's structure and ground state.", "The magnetic order is undecided, since the lowest states are too close to rank with confidence.", "The gap depends on the order: in r²SCAN+U and on the same k-points, another state, with opposed spins and no net moment, has a gap that is 0.42 eV wider."]}, "run_times": {"this_property": ["r²SCAN+U finite-difference Γ-point phonons with their ground state (10 atoms, 6×6×6 k-mesh, spin-polarised): 9.5 min on 16 vCPUs (Intel Xeon).", "r²SCAN+U single point with Berry-phase polarisation, 61 runs (10 atoms, 392 k-points, spin-polarised): 12 to 82 s each on 16 vCPUs, summing to 27 min.", "HSE06 single point (10 atoms, 80 k-points, spin-polarised): 89 s on 16 vCPUs (AMD EPYC).", "HSE06 DFPT permittivity and Born charges with their ground state (10 atoms, 80 k-points, further k-points of its own for the field's response, spin-polarised): 3.1 min on 16 vCPUs (AMD EPYC).", "PBEsol+U single point, 4 runs (10 atoms, spin-polarised): from 7 s (48 k-points, light settings) to 15 s (100 k-points) on 4 vCPUs (AMD EPYC), summing to 44 s.", "PBEsol+U single point (10 atoms, 392 k-points, spin-polarised): 14 s on 16 vCPUs (AMD EPYC).", "PBEsol+U search for the lowest filling of the orbitals, 2 runs (10 atoms, 3×3×3 k-mesh, spin-polarised, light settings): 6 to 8 s each on 4 vCPUs (AMD EPYC).", "PBEsol+U relaxation (10 atoms, 100 k-points, spin-polarised, 7 steps): 16 s on 16 vCPUs (AMD EPYC).", "PBEsol+U single point with band energies, 2 runs (10 atoms, 392 k-points, spin-polarised): 24 s (bands at 14 k-points) and 28 s (bands at 264 k-points) on 16 vCPUs (AMD EPYC).", "PBEsol+U DFPT Γ-point phonons, permittivity and Born charges with their ground state (10 atoms, 6×6×6 k-mesh, further k-points of its own for the field's response, spin-polarised): 2.2 min on 16 vCPUs (Intel Xeon).", "Together these used 12 vCPU-hours."]}}